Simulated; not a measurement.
{"formula": "Y2PtS", "space_group": "R-3m", "property": "electric field gradients and quadrupole couplings", "method": {"name": "r²SCAN", "program": "dft", "known_error": "In our tests on 74 crystals, 83 quadrupole couplings of various elements lay typically 10% from the measured ones, and within 25% four times in five, though small ones can be far off."}, "notes": ["The gradients are for atoms at rest. Vzz is the tensor's principal value of largest size. A coupling is the size of eQVzz/h, for the isotope's tabulated quadrupole moment Q (Stone, IAEA, INDC(NDS)-0833, 2021).", "Spin–orbit coupling is left out, which can move the gradients at and beside Pt. In our tests it moved some heavy elements' by next to nothing, and Bi's in Bi₂Se₃ by over half."], "caution": "Some of these results are doubtful; see the notes after them.", "structure": {"cell": {"a": 3.922, "c": 20.757}, "sites": [["Y", "6c", 0, 0, 0.2518], ["Pt", "3a", 0, 0, 0], ["S", "3b", 0, 0, 0.5]], "relaxed_in": "r²SCAN", "starting_structure": "a calculated one from the Alexandria database"}, "values": {"sites": {"Y": {"Vzz_1e21_V_per_m2": -2.62, "asymmetry": 0.0}, "Pt": {"Vzz_1e21_V_per_m2": null}, "S": {"Vzz_1e21_V_per_m2": -0.53, "asymmetry": 0.0, "Vzz_axis": "along c", "isotope": "33S", "quadrupole_coupling_size_MHz": 0.897, "highest_NQR_line_MHz": 0.448}}}, "ground_state": {"method": "r²SCAN", "program": "dft", "energy_above_hull_meV_per_atom": 83, "magnetic_order": "none"}, "notes_on_the_results": {"notes": ["In 10²¹ V/m², Vzz comes out as −8.56 (asymmetry 0.00) at Pt. That isn't given as a value, since it's what is left of large parts that cancel, on which our codes have disagreed.", "By Löwdin's projections, S's p orbital along the axis of Vzz holds 1.59 electrons, and the two across it 1.61 each on average. These counts move charge from anions to cations, so they compare only between sites with like neighbours, and to about 0.03 electron. In our tests an imbalance of under 0.2 electron followed the gradient poorly.", "At Y, a coarser mesh of k-points may change the gradient by up to a quarter, or by 0.04 × 10²¹ V/m² where it is small.", "The remaining notes are on the crystal's structure and ground state.", "Another structure of this formula, one from Alexandria in space group Cmcm, lies 79 meV per atom below the crystal."]}, "run_times": {"this_property": ["r²SCAN single point with electric field gradients (4 atoms, 13,500 k-points): 20 s on 16 vCPUs (Intel Xeon).", "r²SCAN single point with electric field gradients (4 atoms, 4,624 k-points): 38 s on 4 vCPUs (Intel Xeon).", "r²SCAN single point (4 atoms, 2,704 k-points): 35 s on 4 vCPUs (Intel Xeon).", "Together these used 10 vCPU-minutes."]}}